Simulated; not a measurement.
{"formula": "Cs2Y2ZrSe6", "space_group": "C2/m", "property": "band gap", "method": {"name": "HSE06, without phonons or spin–orbit coupling, but for the values that name the coupling", "program": "dft", "known_error": "In our tests on 150 semiconductors to which it gave 1 to 4 eV, HSE06 missed the measured gap by 0.3 eV on average, and was up to about 1 eV too narrow in ionic ones."}, "notes": ["The change that spin–orbit coupling makes to the gap is from HSE06 made self-consistent with it.", "In our tests on 16 gaps under 4 eV, HSE06 with the coupling was 0.2 eV narrower than measured on average, and it can be 1 eV narrower in an ionic crystal.", "Coordinates of k are in the reciprocal axes of the conventional cell."], "values": {"band_gap_eV": 2.22, "gap_type": "indirect", "valence_top_at": "Γ", "conduction_bottom_at": "zone-boundary point k = (0, 1, 0)", "least_direct_gap_eV": 2.74, "least_direct_gap_at": "zone-boundary point k = (0, 1, 0)", "band_gap_with_spin_orbit_eV": 2.07, "least_direct_gap_with_spin_orbit_eV": 2.64}, "structure": {"cell": {"a": 7.044, "b": 12.16, "c": 8.813, "beta": 106.02}, "sites": [["Cs", "4g", 0, 0.1701, 0], ["Y", "4h", 0, 0.333, 0.5], ["Zr", "2c", 0, 0, 0.5], ["Se", "4i", 0.2556, 0, 0.3177], ["Se", "8j", 0.2233, 0.1582, 0.6836]], "relaxed_in": "r²SCAN+rVV10", "starting_structure": "a calculated one from the Alexandria database"}, "ground_state": {"method": "r²SCAN+rVV10", "program": "dft", "energy_above_hull_meV_per_atom": 0, "band_gap_eV": 1.75, "magnetic_order": "none"}, "run_times": {"this_property": ["HSE06 single point with band energies, 2 runs (11 atoms, bands at 4 k-points): 8 s (12 k-points) and 14 s (30 k-points) on 16 vCPUs (AMD EPYC).", "r²SCAN+SOC single point with band energies (11 atoms, 18 k-points, with a search for the band edges over many further k-points): 10 s on 16 vCPUs (AMD EPYC).", "HSE06+SOC single point (11 atoms, 12 k-points): 36 s on 16 vCPUs (AMD EPYC).", "r²SCAN single point, 2 runs (11 atoms): 10 s (24 k-points) and 39 s (108 k-points) on 4 vCPUs (Intel Xeon).", "r²SCAN single point with band energies (11 atoms, 24 k-points, bands at 77 k-points): 9 s on 16 vCPUs (AMD EPYC).", "r²SCAN single point with band energies (11 atoms, 24 k-points, bands at 10 k-points): 13 s on 4 vCPUs (Intel Xeon).", "Together these used 25 vCPU-minutes."]}}